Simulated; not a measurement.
{"formula": "Li4TiSnO6", "space_group": "C2", "property": "relaxed structure and formation energy", "method": {"name": "r²SCAN", "program": "dft", "known_error": "On oxides and halides in our tests, it missed measured formation enthalpies by 0.07 eV per atom and volumes by 1% on average. Its competing phases and elements may have used any of our builds. Put on one zero, their energies agreed within 0.13 meV per atom in nine of ten, but about one magnetic run in fifty ended in another state."}, "notes": ["A learned potential took the relaxation's first steps, and DFT finished it. No distortion of lower symmetry was looked for, except any that an order of spins or orbitals brings, so the crystal may be unstable against one.", "The values with spin–orbit coupling rest on a further run, with no atom moved. All the others leave it out.", "The hull is built from a list of measured and predicted phases of these elements, in the same method. Most of those were relaxed by a learned potential and then loosely by DFT, which in a few left the potential's cell as it was.", "In our tests the cohesive energies of 22 transition metals missed by 0.4 eV per atom on average, and a compound carries its elements' errors in proportion.", "A label such as Li1 counts that element's sites, in the structure's order.", "Our list of phases has no other structure of this formula, so none was compared.", "In a wide-gap oxide of Ti, V, Nb, Ta, Mo or W, the gap in r²SCAN is typically 0 to 15% below the measured edge of absorption, by our tests."], "structure": {"cell": {"a": 5.188, "b": 8.97, "c": 5.151, "beta": 109.72}, "sites": [["Li", "2a", 0, 0, 0], ["Li", "2a", 0, 0.3155, 0], ["Li", "2a", 0, 0.6757, 0], ["Li", "2b", 0, 0.1617, 0.5], ["Ti", "2b", 0, 0.8303, 0.5], ["Sn", "2b", 0, 0.495, 0.5], ["O", "4c", 0.2232, 0.6666, 0.7356], ["O", "4c", 0.2373, 0.8345, 0.2703], ["O", "4c", 0.2441, 0.9802, 0.7309]], "relaxed_in": "r²SCAN", "before_relaxation": {"source": "a calculated one from the Open Quantum Materials Database", "space_group": "C2", "cell": {"a": 5.195, "b": 8.981, "c": 5.145, "beta": 109.83}, "sites": [["Li", "2a", 0, 0, 0], ["Li", "2a", 0, 0.3154, 0], ["Li", "2a", 0, 0.6722, 0], ["Li", "2b", 0, 0.1614, 0.5], ["Ti", "2b", 0, 0.8298, 0.5], ["Sn", "2b", 0, 0.495, 0.5], ["O", "4c", 0.2272, 0.6668, 0.7384], ["O", "4c", 0.237, 0.8331, 0.2671], ["O", "4c", 0.2446, 0.9816, 0.7353]]}}, "values": {"formation_energy_eV_per_atom": -2.435, "energy_above_hull_meV_per_atom": 31, "cohesive_energy_eV_per_atom": 5.04, "band_gap_eV": 3.72, "gap_is_direct": false, "least_direct_gap_eV": 3.87, "density_g_per_cm3": 4.27, "volume_Å3_per_atom": 9.4, "magnetic_order": "none", "formation_energy_with_spin_orbit_eV_per_atom": -2.433, "band_gap_with_spin_orbit_eV": 3.71, "least_direct_gap_with_spin_orbit_eV": 3.86, "dimensions_of_bonding": 3, "is_polar": true, "nearest_neighbours_Å": {"Ti–O": 1.95, "Sn–O": 2.06, "Li–O": 2.07}, "neighbours": {"Li1, Li2 and Li4": "6 O at 2.09 to 2.26 Å [LiO₆ octahedron, angles 82 to 101°]", "Li3": "6 O (2 at 2.07, 2 at 2.08 and 2 at 2.35 Å) [LiO₆ octahedron, uneven bonds, angles 83 to 98°]", "Ti": "6 O (2 at 1.95, 2 at 1.97 and 2 at 2.01 Å) [TiO₆ octahedron, angles 86 to 93°]", "Sn": "6 O at 2.06 Å [SnO₆ octahedron, angles 82 to 93°]", "O1, O2 and O3": "1 Ti at 1.95 to 2.01 Å, 1 Sn at 2.06 Å and 4 Li at 2.07 to 2.35 Å"}, "shortest_distances_of_other_pairs_Å": {"Li–Li": 2.83, "Li–Ti": 2.93, "Li–Sn": 2.98, "Ti–Sn": 2.99}, "lowest_mixture_of_other_formulas": [{"formula": "Li2SnO3", "space_group": "C2/c", "share_of_atoms": 0.5, "formation_energy_eV_per_atom": -2.061}, {"formula": "Li2TiO3", "space_group": "C2/c", "share_of_atoms": 0.5, "formation_energy_eV_per_atom": -2.871, "structure_is_from": "the Materials Project"}], "energy_above_that_mixture_meV_per_atom": 31}, "notes_on_the_results": {"notes": ["Through their 6 O, Li1 to Li3 each share edges with 8 Li, 2 Ti and 2 Sn, and corners with 2 Li (Li–O–Li 172 to 174°), 2 Ti and 2 Sn. Through its 6 O, Li4 shares edges with 6 Li, 3 Ti and 3 Sn, and corners with 6 Li (Li–O–Li 172 to 174°). Through its 6 O, Ti shares edges with 9 Li and 3 Sn, and corners with 6 Li. Through its 6 O, Sn shares edges with 9 Li and 3 Ti, and corners with 6 Li.", "The formation energy is relative to bcc Li, ω-Ti (lower in r²SCAN than its usual form), grey Sn and O₂ molecules.", "No moments survive from a start with parallel spins.", "The band gap is indirect, from the zone-boundary point k = (0, 1, 0) to the zone-boundary point k = (0, 0, 0.5). The least direct gap lies at a point near k = (0, 0, 0.29). Here k is in the reciprocal axes of the conventional cell."]}, "run_times": {"relaxation_and_ground_state": ["The learned potential PET-MAD, first guess at the structure, which DFT may not use (12 atoms): 12 s on 4 vCPUs (Intel Xeon).", "r²SCAN single point, 3 runs (12 atoms): from 7 s (60 k-points) to 15 s (7×7×7 k-mesh) on 4 vCPUs (Intel Xeon), summing to 37 s.", "r²SCAN relaxation (12 atoms, 100 k-points, 6 steps): 21 s on 4 vCPUs (Intel Xeon).", "r²SCAN single point with band energies (12 atoms, 100 k-points, bands at 152 k-points): 8 s on 16 vCPUs (Intel Xeon).", "r²SCAN single point with band energies, 2 runs (12 atoms, 100 k-points): 10 s (bands at 51 k-points) and 11 s (bands at 34 k-points) on 4 vCPUs (Intel Xeon).", "r²SCAN+SOC single point with band energies (12 atoms, 60 k-points, bands at 13 k-points): 8 s on 16 vCPUs (Intel Xeon).", "Together these used 10 vCPU-minutes."]}}